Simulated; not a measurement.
{"material": "ScIr on GaAs(110)", "family": "metallic compounds on III–V and II–VI semiconductors", "design": {"semiconductor": "GaAs", "face": "(110)", "contact": "ScIr"}, "name": "ScIr on GaAs(110)", "semiconductor": "GaAs", "semiconductor_face": "(110)", "contact": "ScIr", "contact_structure": "relaxed from COD 1537629", "contact_space_group": "Pm-3m", "spin": "none, so any magnetic order is left out", "terminating_element": null, "segregated_element": null, "method": "Periodic cells of alternating semiconductor and contact, each with two interfaces and its own orientation of the contact, which takes the strain. The learned potential PET-MAD chose each cell's endings and arrangement. Our DFT code then relaxed all but the semiconductor's middle in r²SCAN (PAW, 480 eV). A barrier joins r²SCAN's Fermi level to the bulk's HSE06 band edges through the electrostatic potential in that middle, with spin–orbit coupling in the valence edge. It and the interface energy are means of the cell's two interfaces. The interface energy is against the bulk semiconductor and the strained contact, whose strain energy is the learned potential's, at the chemical potentials given, which are in the middle of any range that is left free, and against the pure element for any added atoms. That with no reservoir has each cell at the potentials that favour it least, of those that the two crystals allow. A relaxation has settled once its forces are under 0.12 eV/Å and the next step promises under 0.03 eV, or once they are under 0.35 eV/Å and two steps have gained under 0.03 eV.", "check_against_measurements": {"summary": "This method failed its comparison with measurements on such contacts. Against 47 published barriers of cleanly laid contacts on III–V crystals, nearly all pure metals and two on an antimony-covered face, it was 0.30 eV off (root mean square), and 0.19 eV too low on average. The difference between two contacts on one crystal was 0.22 eV off, which is worse than the 0.17 eV of predicting none, though the difference between two semiconductors under one metal did beat that. These compounds, the ordered alloys and interface energies are unchecked. So these values are this method's, and aren't known to be a real contact's.", "properties": {}}, "notes": ["arsenic's chemical potential is against its layers as r²SCAN relaxed them, which lie much further apart than in grey arsenic", "every interface is clean and at 0 K; the search lets the outer 3 to 4 Å of each crystal mix, which for a reactive metal can take up most or all of the contact, as that may be only 11 Å thick", "the search is short and can miss the lowest arrangement, and the barriers have no image lowering or band bending", "the k-mesh is shifted to leave out the zone's centre, so states at a band's very edge aren't sampled; a negative barrier means that the Fermi level lies in the band, and its size is rough", "VASP supplied the band edges' small steps from the k-mesh to the true extrema, and the spin–orbit shift"], "caution": "Some of these results are doubtful; see the notes after them.", "electron_barrier_eV": 0.4, "hole_barrier_eV": 0.83, "hse06_band_gap_eV": 1.23, "interface_energy_J_per_m2": 0.57, "interface_energy_with_no_reservoir_J_per_m2": 1.43, "values_are": "means over the cells", "cells_without_a_result": 0, "barrier_standard_error_eV": 0.07, "barrier_standard_error_is": "from the 0.14 eV by which such a contact's cells usually scatter", "chemical_potentials_against_the_elements_eV": {"Ga": -0.45, "As": -0.45, "Sc": -1.14, "Ir": -1.14}, "cells": [{"contact_face": "(111)", "contact_strains_percent": [1.9, -0.1], "area_angstrom2": 90.9, "formula": "As53Ga48Ir29Sc35", "electron_barrier_eV": 0.5, "hole_barrier_eV": 0.73, "interface_energy_J_per_m2": 0.55, "k_mesh": [4, 2, 1], "largest_force_eV_per_angstrom": 0.05, "relaxation_settled": true, "thickest_mixed_layer_angstrom": 0.6, "contact_atoms": 64, "contact_atoms_over_3.6_angstrom_from_the_semiconductors": 35, "structure_from_the_learned_potential": {"lattice_angstrom": [[-8.019, 0.0, 0.0], [-4.01, -11.341, 0.0], [-0.403, 3.016, 37.222]], "species": ["Ir", "Ir", "Ir", "Ir", "Ir", "Sc", "Sc", "Sc", "Sc", "Sc", "Ir", "Ir", "Ir", "Ir", "Sc", "Sc", "Sc", "Sc", "As", "Ga", "As", "Sc", "Ga", "As", "As", "As", "As", "Ga", "As", "As", "Ga", "Ga", "Ga", "Ga", "Ga", "Ga", "Ga", "As", "As", "As", "As", "Ga", "As", "Ga", "As", "Ga", "As", "Ga", "As", "Ga", "As", "Ga", "As", "Ga", "As", "Ga", "As", "Ga", "As", "Ga", "As", "Ga", "As", "Ga", "As", "Ga", "As", "Ga", "As", "Ga", "As", "Ga", "As", "Ga", "As", "Ga", "As", "Ga", "As", "Ga", "As", "Ga", "As", "Ga", "As", "Ga", "As", "Ga", "As", "Ga", "As", "Ga", "As", "Ga", "As", "Ga", "As", "As", "As", "As", "As", "Ga", "Ga", "Ga", "Ga", "Ga", "Ga", "Ga", "As", "Ga", "As", "As", "As", "As", "As", "Ga", "As", "As", "Sc", "Ga", "Sc", "Sc", "As", "Sc", "Sc", "Ir", "Ir", "Ir", "Ir", "Ir", "Sc", "Sc", "Sc", "Sc", "Sc", "Ir", "Ir", "Ir", "Ir", "Ir", "Sc", "Sc", "Sc", "Sc", "Sc", "Ir", "Ir", "Ir", "Ir", "Ir", "Sc", "Sc", "Sc", "Sc", "Sc", "Ir", "Ir", "Ir", "Ir", "Ir", "Sc", "Sc", "Sc", "Sc", "Sc"], "cartesian_positions_angstrom": [[-1.9, -1.606, -15.867], [-9.913, -10.618, -15.716], [-5.953, -3.774, -15.698], [-10.006, -6.082, -15.694], [-5.97, -8.449, -15.656], [-7.279, -6.194, -14.951], [-7.425, -1.555, -14.88], [-3.304, -8.299, -14.702], [-3.218, -3.727, -14.858], [-7.15, -10.873, -14.69], [-8.531, -3.921, -14.053], [-4.552, -10.532, -13.985], [-8.638, -8.484, -13.907], [-4.757, -5.686, -13.862], [-9.741, -10.796, -13.082], [-5.714, -3.093, -12.863], [-9.951, -5.813, -12.897], [-5.99, -8.741, -12.717], [-3.84, -1.203, -12.412], [-6.989, -5.313, -12.452], [-7.702, -0.861, -12.187], [-1.583, -2.526, -12.248], [-10.297, -8.455, -11.862], [-4.195, -6.978, -11.843], [-8.01, -7.388, -11.614], [-5.98, -9.861, -10.154], [-6.026, -4.119, -10.18], [-3.876, -0.042, -10.14], [-2.03, -4.194, -10.108], [-9.976, -9.962, -9.961], [-8.042, 0.087, -9.923], [-4.06, -5.565, -9.859], [-8.041, -5.535, -9.768], [-5.984, -8.583, -8.076], [-9.991, -8.473, -7.993], [-2.039, -2.837, -8.02], [-6.036, -2.808, -8.018], [-4.027, -1.409, -8.083], [-8.044, -1.434, -8.02], [-4.008, -7.104, -7.985], [-7.967, -7.118, -7.958], [-8.019, -5.671, -6.015], [-10.024, -9.924, -6.015], [-4.01, -5.671, -6.015], [-6.015, -9.924, -6.015], [-4.01, 0.0, -6.015], [-6.015, -4.253, -6.015], [0.0, 0.0, -6.015], [-2.005, -4.253, -6.015], [-6.015, -2.835, -4.01], [-8.019, -7.088, -4.01], [-2.005, -2.835, -4.01], [-4.01, -7.088, -4.01], [-6.015, -8.506, -4.01], [-4.01, -1.418, -4.01], [-10.024, -8.506, -4.01], [-8.019, -1.418, -4.01], [-4.01, 0.0, -2.005], [-6.015, -4.253, -2.005], [0.0, 0.0, -2.005], [-2.005, -4.253, -2.005], [-4.01, -5.671, -2.005], [-6.015, -9.924, -2.005], [-8.019, -5.671, -2.005], [-10.024, -9.924, -2.005], [-6.015, -8.506, 0.0], [-4.01, -1.418, 0.0], [-10.024, -8.506, 0.0], [-8.019, -1.418, 0.0], [-2.005, -2.835, 0.0], [-4.01, -7.088, 0.0], [-6.015, -2.835, 0.0], [-8.019, -7.088, 0.0], [-4.01, -5.671, 2.005], [-6.015, -9.924, 2.005], [-8.019, -5.671, 2.005], [-10.024, -9.924, 2.005], [0.0, 0.0, 2.005], [-2.005, -4.253, 2.005], [-4.01, 0.0, 2.005], [-6.015, -4.253, 2.005], [-2.005, -2.835, 4.01], [-4.01, -7.088, 4.01], [-6.015, -2.835, 4.01], [-8.019, -7.088, 4.01], [-10.024, -8.506, 4.01], [-8.019, -1.418, 4.01], [-6.015, -8.506, 4.01], [-4.01, -1.418, 4.01], [0.0, 0.0, 6.015], [-2.005, -4.253, 6.015], [-4.01, 0.0, 6.015], [-6.015, -4.253, 6.015], [-8.019, -5.671, 6.015], [-10.024, -9.924, 6.015], [-4.01, -5.671, 6.015], [-6.015, -9.924, 6.015], [-8.037, -1.424, 7.989], [-3.987, -7.129, 7.995], [-4.0, -1.374, 8.042], [-8.046, -7.131, 8.043], [-6.013, -8.476, 7.987], [-6.013, -2.774, 7.971], [-2.03, -2.848, 8.049], [-10.029, -8.586, 8.07], [-3.951, -5.564, 9.837], [-7.912, 0.066, 9.896], [-8.11, -5.643, 9.974], [-6.043, -4.31, 9.873], [-4.04, 0.075, 10.043], [-5.918, -9.791, 10.085], [-2.018, -4.157, 10.093], [-10.018, -9.791, 10.263], [-8.166, -1.767, 11.88], [-4.012, -1.656, 11.967], [-6.05, -3.005, 11.913], [-4.057, -6.568, 12.059], [-8.568, -6.357, 12.302], [-1.812, 0.167, 12.317], [-5.516, -8.484, 12.592], [-2.135, -3.442, 12.816], [-10.268, -8.279, 12.859], [-7.973, -9.844, 12.945], [-6.237, -0.277, 13.063], [-6.233, -5.483, 13.185], [-7.531, -3.193, 14.065], [-3.554, -5.262, 14.158], [-3.834, -9.924, 14.169], [-7.473, -7.761, 14.2], [-3.523, -0.664, 14.243], [-4.903, -3.041, 14.871], [-8.972, -5.455, 14.918], [-0.916, -0.904, 14.986], [-4.869, -7.629, 15.106], [-9.052, -9.889, 15.315], [-2.272, -3.115, 15.845], [-6.318, -0.832, 15.916], [-6.307, -5.389, 15.913], [-10.29, -7.623, 15.981], [-6.31, -9.917, 15.987], [-3.676, -9.928, 16.906], [-7.626, -7.63, 16.92], [-3.627, -5.334, 16.869], [-7.638, -3.14, 16.799], [-3.623, -0.866, 16.908], [-4.961, -7.612, 17.803], [-8.991, -5.363, 17.777], [-5.002, -3.113, 17.745], [-0.959, -0.878, 17.749], [-9.002, -9.914, 17.936], [-6.32, -0.856, 18.731], [-6.321, -9.912, 18.688], [-10.324, -7.614, 18.734], [-6.326, -5.37, 18.734], [-2.332, -3.128, 18.692], [-3.629, -9.886, 19.636], [-7.657, -7.65, 19.692], [-3.681, -5.339, 19.683], [-7.677, -3.134, 19.595], [-3.674, -0.853, 19.65], [-5.017, -3.087, 20.603], [-0.979, -0.857, 20.474], [-9.047, -9.89, 20.661], [-4.986, -7.604, 20.564], [-9.017, -5.403, 20.581]]}, "structure_relaxed_in_r2scan": {"lattice_angstrom": [[-8.019, 0.0, 0.0], [-4.01, -11.341, 0.0], [-0.413, 3.029, 37.211]], "species": ["Ir", "Ir", "Ir", "Ir", "Ir", "Sc", "Sc", "Sc", "Sc", "Sc", "Ir", "Ir", "Ir", "Ir", "Sc", "Sc", "Sc", "Sc", "As", "Ga", "As", "Sc", "Ga", "As", "As", "As", "As", "Ga", "As", "As", "Ga", "Ga", "Ga", "Ga", "Ga", "Ga", "Ga", "As", "As", "As", "As", "Ga", "As", "Ga", "As", "Ga", "As", "Ga", "As", "Ga", "As", "Ga", "As", "Ga", "As", "Ga", "As", "Ga", "As", "Ga", "As", "Ga", "As", "Ga", "As", "Ga", "As", "Ga", "As", "Ga", "As", "Ga", "As", "Ga", "As", "Ga", "As", "Ga", "As", "Ga", "As", "Ga", "As", "Ga", "As", "Ga", "As", "Ga", "As", "Ga", "As", "Ga", "As", "Ga", "As", "Ga", "As", "As", "As", "As", "As", "Ga", "Ga", "Ga", "Ga", "Ga", "Ga", "Ga", "As", "Ga", "As", "As", "As", "As", "As", "Ga", "As", "As", "Sc", "Ga", "Sc", "Sc", "As", "Sc", "Sc", "Ir", "Ir", "Ir", "Ir", "Ir", "Sc", "Sc", "Sc", "Sc", "Sc", "Ir", "Ir", "Ir", "Ir", "Ir", "Sc", "Sc", "Sc", "Sc", "Sc", "Ir", "Ir", "Ir", "Ir", "Ir", "Sc", "Sc", "Sc", "Sc", "Sc", "Ir", "Ir", "Ir", "Ir", "Ir", "Sc", "Sc", "Sc", "Sc", "Sc"], "cartesian_positions_angstrom": [[-1.897, -1.625, -15.837], [-9.916, -10.648, -15.7], [-5.948, -3.776, -15.698], [-9.988, -6.1, -15.714], [-5.962, -8.451, -15.672], [-7.266, -6.211, -14.926], [-7.405, -1.559, -14.878], [-3.299, -8.34, -14.704], [-3.212, -3.766, -14.894], [-7.156, -10.879, -14.67], [-8.527, -3.941, -14.058], [-4.604, -10.546, -13.977], [-8.645, -8.53, -13.9], [-4.75, -5.662, -13.848], [-9.732, -10.807, -13.058], [-5.686, -3.132, -12.913], [-9.953, -5.829, -12.914], [-5.986, -8.748, -12.724], [-3.868, -1.198, -12.357], [-7.03, -5.285, -12.44], [-7.728, -0.855, -12.214], [-1.62, -2.526, -12.309], [-10.274, -8.43, -11.848], [-4.196, -6.989, -11.839], [-8.0, -7.378, -11.614], [-5.976, -9.865, -10.153], [-6.038, -4.102, -10.175], [-3.884, -0.038, -10.13], [-2.027, -4.169, -10.106], [-9.976, -9.952, -9.948], [-8.027, 0.078, -9.942], [-4.067, -5.548, -9.89], [-8.049, -5.526, -9.765], [-5.978, -8.58, -8.084], [-10.0, -8.465, -7.995], [-2.027, -2.83, -8.021], [-6.032, -2.808, -8.024], [-4.021, -1.406, -8.064], [-8.036, -1.427, -8.014], [-4.012, -7.09, -7.993], [-7.966, -7.119, -7.956], [-8.019, -5.671, -6.015], [-10.024, -9.924, -6.015], [-4.01, -5.671, -6.015], [-6.015, -9.924, -6.015], [-4.01, 0.0, -6.015], [-6.015, -4.253, -6.015], [0.0, 0.0, -6.015], [-2.005, -4.253, -6.015], [-6.015, -2.835, -4.01], [-8.019, -7.088, -4.01], [-2.005, -2.835, -4.01], [-4.01, -7.088, -4.01], [-6.015, -8.506, -4.01], [-4.01, -1.418, -4.01], [-10.024, -8.506, -4.01], [-8.019, -1.418, -4.01], [-4.01, 0.0, -2.005], [-6.015, -4.253, -2.005], [0.0, 0.0, -2.005], [-2.005, -4.253, -2.005], [-4.01, -5.671, -2.005], [-6.015, -9.924, -2.005], [-8.019, -5.671, -2.005], [-10.024, -9.924, -2.005], [-6.015, -8.506, 0.0], [-4.01, -1.418, 0.0], [-10.024, -8.506, 0.0], [-8.019, -1.418, 0.0], [-2.005, -2.835, 0.0], [-4.01, -7.088, 0.0], [-6.015, -2.835, 0.0], [-8.019, -7.088, 0.0], [-4.01, -5.671, 2.005], [-6.015, -9.924, 2.005], [-8.019, -5.671, 2.005], [-10.024, -9.924, 2.005], [0.0, 0.0, 2.005], [-2.005, -4.253, 2.005], [-4.01, 0.0, 2.005], [-6.015, -4.253, 2.005], [-2.005, -2.835, 4.01], [-4.01, -7.088, 4.01], [-6.015, -2.835, 4.01], [-8.019, -7.088, 4.01], [-10.024, -8.506, 4.01], [-8.019, -1.418, 4.01], [-6.015, -8.506, 4.01], [-4.01, -1.418, 4.01], [0.0, 0.0, 6.015], [-2.005, -4.253, 6.015], [-4.01, 0.0, 6.015], [-6.015, -4.253, 6.015], [-8.019, -5.671, 6.015], [-10.024, -9.924, 6.015], [-4.01, -5.671, 6.015], [-6.015, -9.924, 6.015], [-8.034, -1.43, 7.981], [-3.985, -7.114, 7.993], [-3.997, -1.361, 8.051], [-8.045, -7.133, 8.024], [-6.002, -8.468, 7.981], [-6.004, -2.774, 7.985], [-2.03, -2.844, 8.052], [-10.038, -8.577, 8.068], [-3.94, -5.557, 9.859], [-7.913, 0.086, 9.861], [-8.099, -5.658, 9.974], [-6.038, -4.315, 9.884], [-4.033, 0.109, 10.065], [-5.908, -9.784, 10.076], [-2.001, -4.157, 10.083], [-10.032, -9.78, 10.242], [-8.164, -1.786, 11.828], [-3.993, -1.662, 11.936], [-6.044, -2.989, 11.917], [-4.021, -6.551, 12.076], [-8.537, -6.398, 12.288], [-1.788, 0.17, 12.339], [-5.457, -8.484, 12.564], [-2.143, -3.43, 12.818], [-10.249, -8.308, 12.863], [-7.995, -9.865, 12.924], [-6.246, -0.316, 13.109], [-6.234, -5.486, 13.167], [-7.517, -3.196, 14.047], [-3.546, -5.216, 14.161], [-3.841, -9.95, 14.17], [-7.423, -7.794, 14.205], [-3.507, -0.651, 14.242], [-4.911, -3.04, 14.897], [-8.984, -5.472, 14.912], [-0.946, -0.913, 15.01], [-4.877, -7.63, 15.112], [-9.048, -9.889, 15.326], [-2.281, -3.136, 15.88], [-6.336, -0.825, 15.922], [-6.305, -5.39, 15.902], [-10.306, -7.636, 15.985], [-6.302, -9.922, 16.011], [-3.685, -9.925, 16.92], [-7.638, -7.617, 16.913], [-3.637, -5.345, 16.863], [-7.648, -3.146, 16.804], [-3.639, -0.872, 16.905], [-4.975, -7.621, 17.806], [-9.001, -5.371, 17.775], [-5.012, -3.117, 17.753], [-0.972, -0.878, 17.75], [-9.012, -9.909, 17.938], [-6.327, -0.86, 18.734], [-6.338, -9.906, 18.699], [-10.336, -7.609, 18.739], [-6.342, -5.371, 18.728], [-2.338, -3.135, 18.694], [-3.64, -9.89, 19.642], [-7.669, -7.648, 19.678], [-3.691, -5.348, 19.673], [-7.684, -3.136, 19.607], [-3.69, -0.849, 19.631], [-5.021, -3.097, 20.604], [-0.992, -0.853, 20.462], [-9.049, -9.88, 20.668], [-5.003, -7.599, 20.562], [-9.027, -5.407, 20.584]]}}, {"contact_face": "(100)", "contact_strains_percent": [1.9, -3.9], "area_angstrom2": 91.0, "formula": "As48Ga47Ir36Sc43", "electron_barrier_eV": 0.47, "hole_barrier_eV": 0.76, "interface_energy_J_per_m2": 0.41, "rough_electron_barriers_at_the_semiconductors_upper_and_lower_faces_from_the_field_in_its_middle_eV": [0.56, 0.37], "k_mesh": [4, 2, 1], "largest_force_eV_per_angstrom": 0.063, "relaxation_settled": true, "thickest_mixed_layer_angstrom": 0.4, "contact_atoms": 79, "contact_atoms_over_3.6_angstrom_from_the_semiconductors": 50, "structure_from_the_learned_potential": {"lattice_angstrom": [[4.01, 5.671, 0.0], [-12.029, 5.671, 0.0], [5.245, -2.318, 38.381]], "species": ["Sc", "Sc", "Sc", "Sc", "Sc", "Sc", "Sc", "Sc", "Sc", "Ir", "Ir", "Ir", "Ir", "Ir", "Ir", "Ir", "Ir", "Ir", "Ga", "Ga", "Sc", "Sc", "Sc", "Sc", "Sc", "Sc", "Sc", "As", "As", "As", "As", "Ga", "As", "As", "Ga", "Ga", "Ga", "Ga", "Ga", "Ga", "Ga", "As", "As", "As", "As", "Ga", "As", "Ga", "As", "Ga", "As", "Ga", "As", "Ga", "As", "Ga", "As", "Ga", "As", "Ga", "As", "Ga", "As", "Ga", "As", "Ga", "As", "Ga", "As", "Ga", "As", "Ga", "As", "Ga", "As", "Ga", "As", "Ga", "As", "Ga", "As", "Ga", "As", "Ga", "As", "Ga", "As", "Ga", "As", "Ga", "As", "Ga", "As", "Ga", "As", "Ga", "As", "Ga", "As", "Ga", "As", "As", "As", "As", "As", "Ga", "Ga", "Ga", "Ga", "Ga", "Ga", "Ga", "As", "As", "Ga", "As", "Ga", "As", "As", "As", "Sc", "Sc", "Sc", "Sc", "Sc", "Sc", "Sc", "Sc", "Sc", "Ir", "Ir", "Ir", "Ir", "Ir", "Ir", "Ir", "Ir", "Ir", "Sc", "Sc", "Sc", "Sc", "Sc", "Sc", "Sc", "Sc", "Sc", "Ir", "Ir", "Ir", "Ir", "Ir", "Ir", "Ir", "Ir", "Ir", "Sc", "Sc", "Sc", "Sc", "Sc", "Sc", "Sc", "Sc", "Sc", "Ir", "Ir", "Ir", "Ir", "Ir", "Ir", "Ir", "Ir", "Ir"], "cartesian_positions_angstrom": [[-3.13, 7.91, -15.851], [-0.928, 0.978, -15.836], [-3.588, 4.744, -15.848], [-0.472, 4.142, -15.831], [-0.016, 7.288, -15.844], [-6.265, 8.544, -15.788], [-9.39, 9.163, -15.776], [-6.7, 5.374, -15.797], [-9.818, 6.0, -15.779], [-4.884, 6.631, -14.225], [0.801, 2.233, -14.185], [-1.776, 6.009, -14.17], [-8.056, 7.248, -14.149], [1.294, 5.48, -14.144], [-7.662, 10.455, -14.141], [-5.331, 3.409, -14.122], [-2.265, 2.896, -14.111], [-4.408, 9.771, -14.111], [-3.542, 4.688, -12.771], [-0.538, 4.263, -12.738], [-6.319, 8.404, -12.555], [-3.099, 7.652, -12.516], [-0.929, 1.143, -12.518], [-9.728, 6.019, -12.504], [2.165, 3.489, -12.42], [-6.287, 5.325, -12.417], [-0.014, 7.257, -12.393], [-7.769, 10.235, -11.53], [-4.283, 9.678, -11.428], [-5.974, 7.036, -10.145], [-1.884, 7.019, -10.136], [-3.916, 5.493, -10.236], [-2.178, 1.465, -10.076], [-10.001, 7.425, -10.07], [-0.02, 5.309, -10.155], [-8.071, 5.835, -9.76], [0.009, 0.399, -9.663], [-1.949, 8.437, -8.091], [-5.986, 8.452, -8.062], [-2.085, 2.818, -8.015], [-10.0, 8.612, -7.937], [-4.019, 4.276, -8.083], [-0.045, 4.198, -8.001], [-8.006, 4.187, -7.975], [-7.96, 9.96, -7.989], [-8.019, 5.671, -6.015], [-6.015, 7.088, -6.015], [-4.01, 5.671, -6.015], [-2.005, 7.088, -6.015], [0.0, 0.0, -6.015], [-10.024, 7.088, -6.015], [0.0, 5.671, -6.015], [-2.005, 1.418, -6.015], [-6.015, 8.506, -4.01], [-8.019, 4.253, -4.01], [-6.015, 2.835, -4.01], [-4.01, 4.253, -4.01], [2.005, 2.835, -4.01], [-8.019, 9.924, -4.01], [-2.005, 2.835, -4.01], [0.0, 4.253, -4.01], [-8.019, 5.671, -2.005], [-6.015, 7.088, -2.005], [-4.01, 5.671, -2.005], [-2.005, 7.088, -2.005], [-12.029, 5.671, -2.005], [-10.024, 7.088, -2.005], [0.0, 5.671, -2.005], [-2.005, 1.418, -2.005], [-6.015, 8.506, 0.0], [-8.019, 4.253, 0.0], [-6.015, 2.835, 0.0], [-4.01, 4.253, 0.0], [2.005, 2.835, 0.0], [-8.019, 9.924, 0.0], [-2.005, 2.835, 0.0], [0.0, 4.253, 0.0], [-8.019, 5.671, 2.005], [-6.015, 7.088, 2.005], [-4.01, 5.671, 2.005], [-2.005, 7.088, 2.005], [0.0, 0.0, 2.005], [-10.024, 7.088, 2.005], [0.0, 5.671, 2.005], [-2.005, 1.418, 2.005], [-6.015, 8.506, 4.01], [-8.019, 4.253, 4.01], [-6.015, 2.835, 4.01], [-4.01, 4.253, 4.01], [-10.024, 8.506, 4.01], [-8.019, 9.924, 4.01], [-2.005, 2.835, 4.01], [0.0, 4.253, 4.01], [-8.019, 5.671, 6.015], [-6.015, 7.088, 6.015], [-4.01, 5.671, 6.015], [-2.005, 7.088, 6.015], [0.0, 0.0, 6.015], [-10.024, 7.088, 6.015], [0.0, 5.671, 6.015], [-2.005, 1.418, 6.015], [-8.066, 9.812, 7.911], [-8.021, 4.26, 7.951], [-0.005, 4.282, 8.019], [-3.99, 4.241, 8.059], [-1.996, 2.859, 7.986], [-2.031, 8.515, 8.051], [-10.073, 8.427, 8.063], [-5.987, 8.463, 8.047], [-8.158, 11.325, 9.77], [-0.036, 5.992, 9.783], [-8.442, 5.173, 10.162], [-2.002, 1.601, 10.15], [-10.144, 6.953, 10.133], [-3.496, 5.008, 10.35], [-2.158, 7.304, 10.289], [-5.586, 8.283, 10.469], [-6.026, 5.64, 10.988], [-8.31, 9.325, 11.38], [0.187, 4.254, 11.504], [2.194, 5.662, 12.562], [-6.515, 10.724, 12.599], [-4.671, 3.718, 12.708], [-1.713, 3.025, 12.646], [-10.369, 8.101, 12.646], [-1.121, 6.252, 12.713], [-4.137, 6.822, 12.749], [-7.668, 4.211, 12.756], [-7.18, 7.412, 12.812], [-8.536, 9.428, 14.204], [0.289, 4.355, 14.24], [-0.114, 1.193, 14.234], [-2.849, 4.953, 14.321], [0.685, 7.462, 14.295], [-5.886, 5.547, 14.402], [-8.97, 6.216, 14.345], [-5.446, 8.737, 14.363], [-2.379, 8.1, 14.386], [2.109, 5.587, 15.925], [-10.364, 8.142, 15.931], [-1.464, 3.056, 15.96], [-6.808, 10.649, 15.966], [-1.025, 6.193, 16.018], [-4.577, 3.682, 16.055], [-4.14, 6.835, 16.067], [-7.248, 7.498, 16.029], [-7.691, 4.324, 16.066], [-2.792, 4.944, 17.666], [-3.238, 1.794, 17.635], [0.325, 4.324, 17.595], [-5.914, 5.587, 17.702], [-2.347, 8.097, 17.685], [-9.041, 6.235, 17.629], [-5.476, 8.746, 17.663], [-0.125, 1.186, 17.596], [-8.595, 9.386, 17.605], [-4.572, 3.687, 19.322], [-1.007, 6.209, 19.302], [-1.456, 3.063, 19.274], [-7.697, 4.329, 19.304], [-4.129, 6.842, 19.325], [-6.814, 10.638, 19.257], [-7.258, 7.485, 19.281], [2.101, 5.588, 19.25], [-10.375, 8.119, 19.244], [-2.791, 4.951, 20.94], [-3.235, 1.801, 20.941], [0.326, 4.319, 20.907], [-5.918, 5.596, 20.94], [-2.353, 8.102, 20.964], [-9.04, 6.236, 20.896], [-5.481, 8.743, 20.915], [-0.12, 1.181, 20.892], [-8.592, 9.37, 20.898]]}, "structure_relaxed_in_r2scan": {"lattice_angstrom": [[4.01, 5.671, 0.0], [-12.029, 5.671, 0.0], [5.238, -2.316, 38.332]], "species": ["Sc", "Sc", "Sc", "Sc", "Sc", "Sc", "Sc", "Sc", "Sc", "Ir", "Ir", "Ir", "Ir", "Ir", "Ir", "Ir", "Ir", "Ir", "Ga", "Ga", "Sc", "Sc", "Sc", "Sc", "Sc", "Sc", "Sc", "As", "As", "As", "As", "Ga", "As", "As", "Ga", "Ga", "Ga", "Ga", "Ga", "Ga", "Ga", "As", "As", "As", "As", "Ga", "As", "Ga", "As", "Ga", "As", "Ga", "As", "Ga", "As", "Ga", "As", "Ga", "As", "Ga", "As", "Ga", "As", "Ga", "As", "Ga", "As", "Ga", "As", "Ga", "As", "Ga", "As", "Ga", "As", "Ga", "As", "Ga", "As", "Ga", "As", "Ga", "As", "Ga", "As", "Ga", "As", "Ga", "As", "Ga", "As", "Ga", "As", "Ga", "As", "Ga", "As", "Ga", "As", "Ga", "As", "As", "As", "As", "As", "Ga", "Ga", "Ga", "Ga", "Ga", "Ga", "Ga", "As", "As", "Ga", "As", "Ga", "As", "As", "As", "Sc", "Sc", "Sc", "Sc", "Sc", "Sc", "Sc", "Sc", "Sc", "Ir", "Ir", "Ir", "Ir", "Ir", "Ir", "Ir", "Ir", "Ir", "Sc", "Sc", "Sc", "Sc", "Sc", "Sc", "Sc", "Sc", "Sc", "Ir", "Ir", "Ir", "Ir", "Ir", "Ir", "Ir", "Ir", "Ir", "Sc", "Sc", "Sc", "Sc", "Sc", "Sc", "Sc", "Sc", "Sc", "Ir", "Ir", "Ir", "Ir", "Ir", "Ir", "Ir", "Ir", "Ir"], "cartesian_positions_angstrom": [[-3.127, 7.917, -15.854], [-0.918, 0.979, -15.833], [-3.577, 4.757, -15.85], [-0.456, 4.152, -15.828], [-0.004, 7.295, -15.838], [-6.257, 8.548, -15.788], [-9.382, 9.169, -15.785], [-6.684, 5.385, -15.807], [-9.811, 6.005, -15.78], [-4.877, 6.644, -14.208], [0.816, 2.238, -14.187], [-1.766, 6.03, -14.164], [-8.047, 7.261, -14.144], [1.309, 5.475, -14.118], [-7.656, 10.461, -14.143], [-5.325, 3.435, -14.137], [-2.239, 2.91, -14.126], [-4.395, 9.788, -14.12], [-3.521, 4.687, -12.774], [-0.545, 4.289, -12.714], [-6.316, 8.386, -12.534], [-3.069, 7.671, -12.534], [-0.934, 1.167, -12.529], [-9.708, 6.034, -12.527], [2.21, 3.486, -12.458], [-6.262, 5.315, -12.432], [-0.003, 7.303, -12.409], [-7.743, 10.256, -11.531], [-4.274, 9.679, -11.439], [-6.004, 7.023, -10.12], [-1.9, 7.02, -10.124], [-3.922, 5.494, -10.251], [-2.21, 1.417, -10.069], [-10.01, 7.425, -10.056], [-0.064, 5.271, -10.172], [-8.1, 5.829, -9.763], [-0.006, 0.403, -9.657], [-1.954, 8.437, -8.1], [-5.991, 8.45, -8.07], [-2.102, 2.806, -8.029], [-10.007, 8.616, -7.936], [-4.028, 4.283, -8.072], [-0.062, 4.19, -7.989], [-8.009, 4.195, -7.972], [-7.963, 9.963, -7.984], [-8.019, 5.671, -6.015], [-6.015, 7.088, -6.015], [-4.01, 5.671, -6.015], [-2.005, 7.088, -6.015], [0.0, 0.0, -6.015], [-10.024, 7.088, -6.015], [0.0, 5.671, -6.015], [-2.005, 1.418, -6.015], [-6.015, 8.506, -4.01], [-8.019, 4.253, -4.01], [-6.015, 2.835, -4.01], [-4.01, 4.253, -4.01], [2.005, 2.835, -4.01], [-8.019, 9.924, -4.01], [-2.005, 2.835, -4.01], [0.0, 4.253, -4.01], [-8.019, 5.671, -2.005], [-6.015, 7.088, -2.005], [-4.01, 5.671, -2.005], [-2.005, 7.088, -2.005], [-12.029, 5.671, -2.005], [-10.024, 7.088, -2.005], [0.0, 5.671, -2.005], [-2.005, 1.418, -2.005], [-6.015, 8.506, 0.0], [-8.019, 4.253, 0.0], [-6.015, 2.835, 0.0], [-4.01, 4.253, 0.0], [2.005, 2.835, 0.0], [-8.019, 9.924, 0.0], [-2.005, 2.835, 0.0], [0.0, 4.253, 0.0], [-8.019, 5.671, 2.005], [-6.015, 7.088, 2.005], [-4.01, 5.671, 2.005], [-2.005, 7.088, 2.005], [0.0, 0.0, 2.005], [-10.024, 7.088, 2.005], [0.0, 5.671, 2.005], [-2.005, 1.418, 2.005], [-6.015, 8.506, 4.01], [-8.019, 4.253, 4.01], [-6.015, 2.835, 4.01], [-4.01, 4.253, 4.01], [-10.024, 8.506, 4.01], [-8.019, 9.924, 4.01], [-2.005, 2.835, 4.01], [0.0, 4.253, 4.01], [-8.019, 5.671, 6.015], [-6.015, 7.088, 6.015], [-4.01, 5.671, 6.015], [-2.005, 7.088, 6.015], [0.0, 0.0, 6.015], [-10.024, 7.088, 6.015], [0.0, 5.671, 6.015], [-2.005, 1.418, 6.015], [-8.066, 9.8, 7.901], [-8.026, 4.256, 7.954], [-0.002, 4.282, 8.003], [-3.989, 4.249, 8.048], [-1.999, 2.86, 7.989], [-2.021, 8.517, 8.068], [-10.087, 8.423, 8.074], [-5.985, 8.447, 8.092], [-8.184, 11.31, 9.76], [-0.04, 5.981, 9.777], [-8.469, 5.193, 10.18], [-2.0, 1.58, 10.134], [-10.188, 6.949, 10.094], [-3.48, 4.976, 10.374], [-2.129, 7.274, 10.279], [-5.589, 8.271, 10.544], [-6.003, 5.579, 10.955], [-8.314, 9.319, 11.386], [0.214, 4.257, 11.518], [2.208, 5.672, 12.61], [-6.517, 10.722, 12.642], [-4.686, 3.712, 12.7], [-1.714, 3.034, 12.651], [-10.373, 8.082, 12.64], [-1.11, 6.259, 12.732], [-4.13, 6.83, 12.767], [-7.666, 4.239, 12.758], [-7.164, 7.398, 12.822], [-8.511, 9.421, 14.235], [0.29, 4.371, 14.246], [-0.106, 1.197, 14.248], [-2.849, 4.966, 14.331], [0.691, 7.488, 14.307], [-5.894, 5.577, 14.413], [-8.972, 6.234, 14.356], [-5.433, 8.742, 14.371], [-2.371, 8.123, 14.368], [2.109, 5.603, 15.932], [-10.37, 8.144, 15.934], [-1.467, 3.068, 15.963], [-6.795, 10.662, 15.98], [-1.024, 6.208, 16.012], [-4.581, 3.693, 16.05], [-4.127, 6.849, 16.066], [-7.245, 7.507, 16.038], [-7.693, 4.334, 16.062], [-2.794, 4.951, 17.643], [-3.241, 1.803, 17.619], [0.324, 4.335, 17.578], [-5.91, 5.592, 17.668], [-2.344, 8.104, 17.668], [-9.033, 6.24, 17.619], [-5.467, 8.751, 17.65], [-0.126, 1.195, 17.58], [-8.593, 9.396, 17.585], [-4.569, 3.695, 19.299], [-1.012, 6.215, 19.276], [-1.454, 3.071, 19.25], [-7.697, 4.336, 19.282], [-4.127, 6.848, 19.299], [-6.806, 10.648, 19.24], [-7.254, 7.491, 19.26], [2.105, 5.599, 19.226], [-10.374, 8.121, 19.22], [-2.792, 4.957, 20.917], [-3.236, 1.806, 20.912], [0.33, 4.329, 20.873], [-5.918, 5.6, 20.91], [-2.352, 8.11, 20.931], [-9.032, 6.241, 20.882], [-5.478, 8.75, 20.892], [-0.116, 1.184, 20.871], [-8.587, 9.377, 20.868]]}}, {"contact_face": "(100)", "contact_strains_percent": [1.9, -3.9], "area_angstrom2": 90.9, "formula": "As56Ga53Ir36Sc45", "electron_barrier_eV": 0.42, "hole_barrier_eV": 0.81, "interface_energy_J_per_m2": 0.57, "rough_electron_barriers_at_the_semiconductors_upper_and_lower_faces_from_the_field_in_its_middle_eV": [0.47, 0.36], "k_mesh": [4, 4, 1], "largest_force_eV_per_angstrom": 0.066, "relaxation_settled": true, "thickest_mixed_layer_angstrom": 1.5, "contact_atoms": 81, "contact_atoms_over_3.6_angstrom_from_the_semiconductors": 51, "structure_from_the_learned_potential": {"lattice_angstrom": [[8.019, 5.671, 0.0], [-8.019, 5.671, 0.0], [-3.265, 0.469, 42.113]], "species": ["Sc", "Sc", "Sc", "Sc", "Sc", "Sc", "Sc", "Sc", "Sc", "Ir", "Ir", "Ir", "Ir", "Ir", "Ir", "Ir", "Ir", "Ir", "Sc", "Sc", "Sc", "Sc", "Sc", "Sc", "Sc", "Sc", "Sc", "As", "As", "Ga", "As", "As", "Ga", "Ga", "As", "Ga", "Sc", "Ga", "Ga", "Ga", "As", "Ga", "As", "As", "As", "As", "As", "Ga", "As", "As", "Ga", "Ga", "Ga", "Ga", "Ga", "Ga", "Ga", "As", "As", "As", "As", "Ga", "As", "Ga", "As", "Ga", "As", "Ga", "As", "Ga", "As", "Ga", "As", "Ga", "As", "Ga", "As", "Ga", "As", "Ga", "As", "Ga", "As", "Ga", "As", "Ga", "As", "Ga", "As", "Ga", "As", "Ga", "As", "Ga", "As", "Ga", "As", "Ga", "As", "Ga", "As", "Ga", "As", "Ga", "As", "Ga", "As", "Ga", "As", "Ga", "As", "Ga", "As", "Ga", "As", "Ga", "As", "As", "As", "As", "As", "Ga", "Ga", "Ga", "Ga", "Ga", "Ga", "Ga", "As", "Ga", "As", "As", "As", "As", "As", "As", "Sc", "Sc", "Sc", "Sc", "Sc", "Sc", "Sc", "Sc", "Ga", "Ir", "Ir", "Ir", "Ir", "Ir", "Ir", "Ir", "Ir", "Ir", "Sc", "Sc", "Sc", "Sc", "Sc", "Sc", "Sc", "Sc", "Sc", "Ir", "Ir", "Ir", "Ir", "Ir", "Ir", "Ir", "Ir", "Ir", "Sc", "Sc", "Sc", "Sc", "Sc", "Sc", "Sc", "Sc", "Sc", "Ir", "Ir", "Ir", "Ir", "Ir", "Ir", "Ir", "Ir", "Ir"], "cartesian_positions_angstrom": [[-2.119, 4.654, -19.679], [4.114, 7.79, -19.675], [-0.341, 7.181, -19.658], [1.438, 9.713, -19.639], [2.328, 5.262, -19.635], [6.798, 5.912, -19.628], [-4.814, 6.554, -19.634], [-3.021, 9.064, -19.623], [0.564, 2.753, -19.606], [1.876, 7.468, -18.041], [-1.697, 2.47, -18.021], [-2.544, 6.853, -18.005], [-4.324, 4.308, -17.988], [4.536, 5.588, -17.971], [0.09, 4.982, -17.97], [-0.774, 9.373, -17.949], [2.775, 3.089, -17.897], [-7.027, 6.251, -17.881], [-2.103, 4.687, -16.41], [4.086, 7.726, -16.396], [-4.724, 6.514, -16.418], [1.489, 9.616, -16.385], [6.688, 5.977, -16.354], [-0.331, 7.223, -16.306], [-2.925, 9.038, -16.311], [2.267, 5.349, -16.309], [0.426, 2.83, -16.272], [2.743, 3.161, -14.828], [-7.082, 6.114, -14.825], [-4.205, 4.136, -14.518], [-1.969, 2.562, -14.488], [1.926, 7.545, -14.415], [-0.796, 9.769, -14.405], [4.6, 5.389, -14.292], [-2.231, 7.059, -14.17], [-0.117, 5.355, -14.19], [-4.872, 6.561, -13.264], [2.064, 3.189, -12.162], [-1.984, 2.951, -12.038], [1.929, 8.334, -12.033], [-0.073, 9.722, -12.031], [-2.088, 8.364, -11.926], [4.156, 4.439, -11.978], [-0.012, 4.41, -11.947], [-4.131, 4.191, -11.932], [-6.02, 7.117, -10.221], [6.052, 7.138, -10.079], [-0.02, 11.336, -10.128], [2.024, 7.045, -9.984], [-2.052, 7.011, -9.929], [4.077, 5.722, -9.936], [-4.072, 5.662, -9.914], [0.012, 5.705, -9.905], [2.02, 2.804, -8.065], [-1.984, 2.828, -8.021], [1.977, 8.502, -8.01], [-1.994, 8.521, -7.993], [0.003, 9.956, -8.069], [4.02, 4.239, -8.01], [0.017, 4.22, -7.994], [-4.027, 4.208, -7.985], [-4.01, 5.671, -6.015], [2.005, 7.088, -6.015], [0.0, 0.0, -6.015], [-2.005, 7.088, -6.015], [0.0, 5.671, -6.015], [-2.005, 1.418, -6.015], [4.01, 5.671, -6.015], [2.005, 1.418, -6.015], [-2.005, 8.506, -4.01], [-4.01, 4.253, -4.01], [2.005, 2.835, -4.01], [0.0, 9.924, -4.01], [2.005, 8.506, -4.01], [0.0, 4.253, -4.01], [-2.005, 2.835, -4.01], [4.01, 4.253, -4.01], [-8.019, 5.671, -2.005], [-2.005, 7.088, -2.005], [4.01, 5.671, -2.005], [2.005, 1.418, -2.005], [-4.01, 5.671, -2.005], [2.005, 7.088, -2.005], [0.0, 5.671, -2.005], [6.015, 7.088, -2.005], [2.005, 2.835, 0.0], [0.0, 9.924, 0.0], [-2.005, 2.835, 0.0], [4.01, 4.253, 0.0], [-2.005, 8.506, 0.0], [-4.01, 4.253, 0.0], [2.005, 8.506, 0.0], [0.0, 4.253, 0.0], [4.01, 5.671, 2.005], [-6.015, 7.088, 2.005], [0.0, 5.671, 2.005], [-2.005, 1.418, 2.005], [0.0, 0.0, 2.005], [-2.005, 7.088, 2.005], [-4.01, 5.671, 2.005], [2.005, 7.088, 2.005], [-2.005, 2.835, 4.01], [4.01, 4.253, 4.01], [2.005, 8.506, 4.01], [0.0, 4.253, 4.01], [2.005, 2.835, 4.01], [0.0, 9.924, 4.01], [-2.005, 8.506, 4.01], [-4.01, 4.253, 4.01], [0.0, 5.671, 6.015], [-2.005, 1.418, 6.015], [-4.01, 5.671, 6.015], [2.005, 7.088, 6.015], [4.01, 5.671, 6.015], [-6.015, 7.088, 6.015], [0.0, 0.0, 6.015], [-2.005, 7.088, 6.015], [4.016, 4.137, 7.908], [0.006, 4.177, 7.953], [-0.007, 9.931, 8.012], [-4.028, 4.303, 8.042], [-2.075, 2.862, 8.01], [2.031, 8.515, 8.063], [2.017, 2.75, 8.079], [-1.967, 8.432, 8.112], [3.997, 5.735, 9.654], [-0.03, 0.348, 9.69], [0.029, 5.668, 9.842], [5.812, 7.252, 10.113], [-3.917, 5.404, 10.24], [2.011, 7.113, 10.161], [-1.968, 7.057, 10.206], [-5.954, 7.215, 10.255], [-0.491, 3.742, 11.434], [4.215, 4.118, 11.497], [0.104, 10.175, 11.586], [-0.222, 1.318, 12.545], [-2.865, 3.378, 12.515], [3.624, 6.429, 12.652], [1.823, 3.723, 12.62], [-3.468, 7.532, 12.615], [-5.459, 5.204, 12.646], [0.994, 8.086, 12.675], [-0.964, 5.875, 12.786], [-1.856, 10.138, 13.093], [-0.51, 3.565, 14.209], [3.081, 8.615, 14.232], [1.353, 6.014, 14.262], [-5.833, 7.313, 14.263], [-3.166, 5.442, 14.29], [5.724, 6.751, 14.273], [3.934, 4.189, 14.313], [0.415, 10.472, 14.322], [-1.376, 7.962, 14.379], [-0.054, 1.364, 15.91], [-2.708, 3.249, 15.932], [1.731, 3.847, 15.934], [-5.402, 5.132, 15.951], [3.527, 6.393, 15.96], [0.872, 8.249, 15.957], [-3.613, 7.635, 15.96], [-0.921, 5.737, 15.985], [-1.829, 10.179, 15.989], [-5.846, 7.332, 17.577], [3.962, 4.181, 17.57], [5.75, 6.711, 17.575], [-3.16, 5.438, 17.585], [-1.373, 7.958, 17.586], [0.401, 10.482, 17.556], [-0.489, 3.542, 17.571], [1.304, 6.055, 17.584], [3.083, 8.592, 17.573], [-3.608, 7.642, 19.208], [-1.827, 10.163, 19.212], [-0.045, 1.341, 19.199], [-0.93, 5.75, 19.218], [0.852, 8.272, 19.204], [-5.391, 5.124, 19.203], [1.738, 3.858, 19.21], [3.525, 6.382, 19.212], [-2.712, 3.234, 19.211], [-5.846, 7.337, 20.837], [3.965, 4.187, 20.835], [5.75, 6.703, 20.838], [-3.154, 5.431, 20.829], [-1.381, 7.96, 20.83], [0.395, 10.487, 20.824], [-0.488, 3.541, 20.839], [1.3, 6.055, 20.837], [3.089, 8.581, 20.826]]}, "structure_relaxed_in_r2scan": {"lattice_angstrom": [[8.019, 5.671, 0.0], [-8.019, 5.671, 0.0], [-3.257, 0.475, 42.103]], "species": ["Sc", "Sc", "Sc", "Sc", "Sc", "Sc", "Sc", "Sc", "Sc", "Ir", "Ir", "Ir", "Ir", "Ir", "Ir", "Ir", "Ir", "Ir", "Sc", "Sc", "Sc", "Sc", "Sc", "Sc", "Sc", "Sc", "Sc", "As", "As", "Ga", "As", "As", "Ga", "Ga", "As", "Ga", "Sc", "Ga", "Ga", "Ga", "As", "Ga", "As", "As", "As", "As", "As", "Ga", "As", "As", "Ga", "Ga", "Ga", "Ga", "Ga", "Ga", "Ga", "As", "As", "As", "As", "Ga", "As", "Ga", "As", "Ga", "As", "Ga", "As", "Ga", "As", "Ga", "As", "Ga", "As", "Ga", "As", "Ga", "As", "Ga", "As", "Ga", "As", "Ga", "As", "Ga", "As", "Ga", "As", "Ga", "As", "Ga", "As", "Ga", "As", "Ga", "As", "Ga", "As", "Ga", "As", "Ga", "As", "Ga", "As", "Ga", "As", "Ga", "As", "Ga", "As", "Ga", "As", "Ga", "As", "Ga", "As", "As", "As", "As", "As", "Ga", "Ga", "Ga", "Ga", "Ga", "Ga", "Ga", "As", "Ga", "As", "As", "As", "As", "As", "As", "Sc", "Sc", "Sc", "Sc", "Sc", "Sc", "Sc", "Sc", "Ga", "Ir", "Ir", "Ir", "Ir", "Ir", "Ir", "Ir", "Ir", "Ir", "Sc", "Sc", "Sc", "Sc", "Sc", "Sc", "Sc", "Sc", "Sc", "Ir", "Ir", "Ir", "Ir", "Ir", "Ir", "Ir", "Ir", "Ir", "Sc", "Sc", "Sc", "Sc", "Sc", "Sc", "Sc", "Sc", "Sc", "Ir", "Ir", "Ir", "Ir", "Ir", "Ir", "Ir", "Ir", "Ir"], "cartesian_positions_angstrom": [[-2.122, 4.651, -19.658], [4.116, 7.789, -19.656], [-0.344, 7.173, -19.638], [1.436, 9.694, -19.629], [2.331, 5.269, -19.626], [6.783, 5.911, -19.63], [-4.801, 6.545, -19.637], [-3.018, 9.058, -19.617], [0.553, 2.758, -19.615], [1.875, 7.47, -18.003], [-1.692, 2.458, -18.002], [-2.546, 6.852, -17.982], [-4.336, 4.306, -17.98], [4.545, 5.574, -17.963], [0.102, 4.974, -17.972], [-0.782, 9.377, -17.951], [2.784, 3.086, -17.92], [-7.028, 6.231, -17.926], [-2.094, 4.682, -16.389], [4.074, 7.706, -16.372], [-4.738, 6.515, -16.43], [1.483, 9.616, -16.352], [6.704, 5.973, -16.344], [-0.316, 7.231, -16.292], [-2.928, 9.016, -16.293], [2.259, 5.332, -16.284], [0.427, 2.811, -16.299], [2.709, 3.145, -14.792], [-7.067, 6.13, -14.74], [-4.199, 4.146, -14.55], [-1.963, 2.526, -14.49], [1.933, 7.524, -14.406], [-0.754, 9.744, -14.399], [4.602, 5.427, -14.3], [-2.205, 7.07, -14.167], [-0.085, 5.375, -14.196], [-4.809, 6.542, -13.305], [2.081, 3.184, -12.169], [-1.989, 2.942, -12.054], [1.929, 8.353, -12.037], [-0.083, 9.735, -12.011], [-2.087, 8.371, -11.912], [4.163, 4.45, -11.979], [-0.008, 4.389, -11.967], [-4.123, 4.19, -11.933], [-6.021, 7.138, -10.188], [6.055, 7.151, -10.062], [-0.012, 11.346, -10.13], [2.022, 7.05, -9.979], [-2.063, 7.004, -9.923], [4.083, 5.729, -9.946], [-4.088, 5.651, -9.936], [0.008, 5.7, -9.933], [2.017, 2.815, -8.066], [-1.981, 2.84, -8.024], [1.978, 8.507, -8.015], [-1.997, 8.524, -8.003], [0.002, 9.96, -8.06], [4.018, 4.25, -8.005], [0.018, 4.236, -7.99], [-4.028, 4.215, -7.978], [-4.01, 5.671, -6.015], [2.005, 7.088, -6.015], [0.0, 0.0, -6.015], [-2.005, 7.088, -6.015], [0.0, 5.671, -6.015], [-2.005, 1.418, -6.015], [4.01, 5.671, -6.015], [2.005, 1.418, -6.015], [-2.005, 8.506, -4.01], [-4.01, 4.253, -4.01], [2.005, 2.835, -4.01], [0.0, 9.924, -4.01], [2.005, 8.506, -4.01], [0.0, 4.253, -4.01], [-2.005, 2.835, -4.01], [4.01, 4.253, -4.01], [-8.019, 5.671, -2.005], [-2.005, 7.088, -2.005], [4.01, 5.671, -2.005], [2.005, 1.418, -2.005], [-4.01, 5.671, -2.005], [2.005, 7.088, -2.005], [0.0, 5.671, -2.005], [6.015, 7.088, -2.005], [2.005, 2.835, 0.0], [0.0, 9.924, 0.0], [-2.005, 2.835, 0.0], [4.01, 4.253, 0.0], [-2.005, 8.506, 0.0], [-4.01, 4.253, 0.0], [2.005, 8.506, 0.0], [0.0, 4.253, 0.0], [4.01, 5.671, 2.005], [-6.015, 7.088, 2.005], [0.0, 5.671, 2.005], [-2.005, 1.418, 2.005], [0.0, 0.0, 2.005], [-2.005, 7.088, 2.005], [-4.01, 5.671, 2.005], [2.005, 7.088, 2.005], [-2.005, 2.835, 4.01], [4.01, 4.253, 4.01], [2.005, 8.506, 4.01], [0.0, 4.253, 4.01], [2.005, 2.835, 4.01], [0.0, 9.924, 4.01], [-2.005, 8.506, 4.01], [-4.01, 4.253, 4.01], [0.0, 5.671, 6.015], [-2.005, 1.418, 6.015], [-4.01, 5.671, 6.015], [2.005, 7.088, 6.015], [4.01, 5.671, 6.015], [-6.015, 7.088, 6.015], [0.0, 0.0, 6.015], [-2.005, 7.088, 6.015], [4.013, 4.15, 7.901], [0.004, 4.177, 7.934], [-0.018, 9.932, 8.003], [-4.045, 4.3, 8.024], [-2.08, 2.87, 8.007], [2.016, 8.509, 8.077], [2.019, 2.761, 8.076], [-1.977, 8.433, 8.123], [3.98, 5.756, 9.659], [-0.038, 0.363, 9.69], [0.0, 5.662, 9.828], [5.809, 7.265, 10.108], [-3.958, 5.378, 10.239], [1.971, 7.103, 10.168], [-2.017, 7.024, 10.184], [-5.967, 7.238, 10.226], [-0.476, 3.748, 11.446], [4.222, 4.117, 11.477], [0.126, 10.176, 11.584], [-0.223, 1.322, 12.561], [-2.868, 3.4, 12.534], [3.625, 6.422, 12.682], [1.844, 3.717, 12.636], [-3.446, 7.546, 12.65], [-5.44, 5.198, 12.668], [1.018, 8.102, 12.706], [-0.95, 5.886, 12.798], [-1.848, 10.128, 13.071], [-0.487, 3.577, 14.237], [3.103, 8.614, 14.261], [1.364, 6.022, 14.285], [-5.828, 7.318, 14.261], [-3.146, 5.448, 14.303], [5.748, 6.75, 14.286], [3.956, 4.184, 14.329], [0.407, 10.477, 14.325], [-1.371, 7.965, 14.383], [-0.042, 1.364, 15.936], [-2.702, 3.256, 15.95], [1.748, 3.848, 15.955], [-5.393, 5.137, 15.968], [3.537, 6.394, 15.984], [0.881, 8.259, 15.978], [-3.607, 7.636, 15.987], [-0.909, 5.744, 16.002], [-1.822, 10.176, 16.003], [-5.839, 7.331, 17.579], [3.97, 4.18, 17.584], [5.761, 6.71, 17.579], [-3.152, 5.438, 17.584], [-1.367, 7.963, 17.588], [0.406, 10.486, 17.571], [-0.479, 3.541, 17.58], [1.314, 6.056, 17.583], [3.093, 8.598, 17.574], [-3.601, 7.644, 19.222], [-1.82, 10.164, 19.226], [-0.035, 1.343, 19.213], [-0.925, 5.756, 19.224], [0.858, 8.273, 19.213], [-5.383, 5.126, 19.211], [1.749, 3.862, 19.22], [3.529, 6.386, 19.221], [-2.709, 3.239, 19.22], [-5.832, 7.335, 20.841], [3.971, 4.186, 20.848], [5.756, 6.705, 20.846], [-3.15, 5.436, 20.839], [-1.375, 7.958, 20.839], [0.405, 10.484, 20.838], [-0.483, 3.546, 20.847], [1.303, 6.059, 20.841], [3.088, 8.59, 20.834]]}}, {"contact_face": "(110)", "contact_strains_percent": [1.9, 1.9], "area_angstrom2": 45.5, "formula": "As27Ga26Ir16Sc20", "electron_barrier_eV": 0.21, "hole_barrier_eV": 1.01, "interface_energy_J_per_m2": 0.75, "rough_electron_barriers_at_the_semiconductors_upper_and_lower_faces_from_the_field_in_its_middle_eV": [0.27, 0.16], "k_mesh": [6, 4, 1], "largest_force_eV_per_angstrom": 0.068, "relaxation_settled": true, "thickest_mixed_layer_angstrom": 2.4, "contact_atoms": 36, "contact_atoms_over_3.6_angstrom_from_the_semiconductors": 16, "structure_from_the_learned_potential": {"lattice_angstrom": [[0.0, 5.671, 0.0], [-8.019, 0.0, 0.0], [1.329, -1.957, 40.084]], "species": ["Sc", "Sc", "Sc", "Ir", "Ir", "Ir", "As", "Sc", "Ir", "Ir", "Sc", "Sc", "Ga", "Sc", "Ga", "As", "As", "As", "As", "Ga", "Ga", "Ga", "Ga", "As", "As", "Ga", "As", "Ga", "As", "Ga", "As", "Ga", "As", "Ga", "As", "Ga", "As", "Ga", "As", "Ga", "As", "Ga", "As", "Ga", "As", "Ga", "As", "Ga", "As", "Ga", "As", "Ga", "As", "As", "As", "Ga", "Ga", "Ga", "Ga", "As", "As", "Sc", "Ga", "As", "As", "Sc", "Sc", "Ir", "Ga", "Ir", "Sc", "Ir", "Ir", "Ir", "Sc", "Sc", "Sc", "Ir", "Ir", "Ir", "Sc", "Sc", "Sc", "Ir", "Ir", "Ir", "Sc", "Sc", "Sc"], "cartesian_positions_angstrom": [[-7.41, 0.922, -16.92], [-2.151, 4.774, -16.815], [-4.796, 2.801, -16.779], [-7.404, 3.744, -16.823], [-2.107, 1.924, -16.721], [-4.801, 5.659, -16.707], [-0.815, 0.497, -14.693], [-0.81, 3.255, -14.626], [-3.465, 3.734, -14.659], [-6.306, 1.844, -14.549], [-6.116, 4.75, -14.414], [-3.547, 0.971, -14.376], [-5.538, 2.64, -12.36], [-7.959, 1.301, -12.302], [-2.297, 2.988, -12.312], [-4.093, 4.632, -12.193], [-7.899, 4.154, -12.018], [-2.008, 1.473, -10.141], [-6.011, 1.438, -10.086], [-4.006, 5.716, -9.983], [-0.02, 5.532, -9.924], [-2.011, 2.798, -8.038], [-5.998, 2.816, -8.033], [-3.995, 4.236, -8.045], [-0.003, 4.193, -7.958], [-4.01, 0.0, -6.015], [-6.015, 1.418, -6.015], [0.0, 0.0, -6.015], [-2.005, 1.418, -6.015], [-2.005, 2.835, -4.01], [-4.01, 4.253, -4.01], [-6.015, 2.835, -4.01], [0.0, 4.253, -4.01], [0.0, 0.0, -2.005], [-2.005, 1.418, -2.005], [-4.01, 0.0, -2.005], [-6.015, 1.418, -2.005], [-6.015, 2.835, 0.0], [0.0, 4.253, 0.0], [-2.005, 2.835, 0.0], [-4.01, 4.253, 0.0], [-4.01, 0.0, 2.005], [-6.015, 1.418, 2.005], [0.0, 0.0, 2.005], [-2.005, 1.418, 2.005], [-2.005, 2.835, 4.01], [-4.01, 4.253, 4.01], [-6.015, 2.835, 4.01], [0.0, 4.253, 4.01], [0.0, 0.0, 6.015], [-2.005, 1.418, 6.015], [-4.01, 0.0, 6.015], [-6.015, 1.418, 6.015], [-0.019, 4.169, 7.959], [-4.018, 4.276, 8.065], [-2.053, 2.827, 8.02], [-5.994, 2.796, 8.037], [-7.929, 5.562, 9.876], [-3.993, 5.746, 10.049], [-1.978, 1.503, 10.103], [-6.001, 1.496, 10.11], [-7.779, 1.513, 12.067], [-2.392, 3.076, 12.104], [-0.162, 4.375, 12.175], [-4.329, 4.636, 12.184], [-3.27, 0.782, 14.127], [-6.107, 4.524, 14.148], [-0.68, 5.738, 14.336], [-6.05, 1.697, 14.347], [-3.388, 3.573, 14.414], [-0.788, 2.834, 14.481], [-4.785, 5.593, 16.412], [-2.098, 1.769, 16.552], [-7.388, 3.666, 16.563], [-2.106, 4.655, 16.568], [-4.731, 2.735, 16.58], [-7.444, 0.802, 16.628], [-3.406, 3.665, 18.808], [-0.764, 5.569, 18.827], [-6.097, 1.797, 18.825], [-3.439, 0.83, 18.776], [-0.759, 2.736, 18.797], [-6.08, 4.627, 18.786], [-2.098, 1.798, 21.052], [-7.453, 3.691, 21.018], [-4.743, 5.565, 20.986], [-2.105, 4.644, 21.066], [-7.454, 0.86, 21.051], [-4.75, 2.728, 21.037]]}, "structure_relaxed_in_r2scan": {"lattice_angstrom": [[0.0, 5.671, 0.0], [-8.019, 0.0, 0.0], [1.302, -1.929, 40.132]], "species": ["Sc", "Sc", "Sc", "Ir", "Ir", "Ir", "As", "Sc", "Ir", "Ir", "Sc", "Sc", "Ga", "Sc", "Ga", "As", "As", "As", "As", "Ga", "Ga", "Ga", "Ga", "As", "As", "Ga", "As", "Ga", "As", "Ga", "As", "Ga", "As", "Ga", "As", "Ga", "As", "Ga", "As", "Ga", "As", "Ga", "As", "Ga", "As", "Ga", "As", "Ga", "As", "Ga", "As", "Ga", "As", "As", "As", "Ga", "Ga", "Ga", "Ga", "As", "As", "Sc", "Ga", "As", "As", "Sc", "Sc", "Ir", "Ga", "Ir", "Sc", "Ir", "Ir", "Ir", "Sc", "Sc", "Sc", "Ir", "Ir", "Ir", "Sc", "Sc", "Sc", "Ir", "Ir", "Ir", "Sc", "Sc", "Sc"], "cartesian_positions_angstrom": [[-7.383, 0.923, -16.961], [-2.14, 4.762, -16.84], [-4.798, 2.806, -16.796], [-7.426, 3.748, -16.837], [-2.087, 1.921, -16.73], [-4.787, 5.665, -16.721], [-0.766, 0.58, -14.731], [-0.833, 3.319, -14.617], [-3.48, 3.723, -14.678], [-6.322, 1.86, -14.556], [-6.133, 4.763, -14.447], [-3.524, 0.972, -14.413], [-5.587, 2.655, -12.357], [-8.027, 1.284, -12.33], [-2.315, 2.979, -12.324], [-4.122, 4.633, -12.203], [-7.897, 4.163, -11.985], [-1.984, 1.475, -10.103], [-6.038, 1.432, -10.087], [-4.003, 5.735, -9.999], [-0.033, 5.52, -9.907], [-2.016, 2.8, -8.044], [-5.994, 2.812, -8.054], [-3.999, 4.25, -8.036], [-0.001, 4.188, -7.932], [-4.01, 0.0, -6.015], [-6.015, 1.418, -6.015], [0.0, 0.0, -6.015], [-2.005, 1.418, -6.015], [-2.005, 2.835, -4.01], [-4.01, 4.253, -4.01], [-6.015, 2.835, -4.01], [0.0, 4.253, -4.01], [0.0, 0.0, -2.005], [-2.005, 1.418, -2.005], [-4.01, 0.0, -2.005], [-6.015, 1.418, -2.005], [-6.015, 2.835, 0.0], [0.0, 4.253, 0.0], [-2.005, 2.835, 0.0], [-4.01, 4.253, 0.0], [-4.01, 0.0, 2.005], [-6.015, 1.418, 2.005], [0.0, 0.0, 2.005], [-2.005, 1.418, 2.005], [-2.005, 2.835, 4.01], [-4.01, 4.253, 4.01], [-6.015, 2.835, 4.01], [0.0, 4.253, 4.01], [0.0, 0.0, 6.015], [-2.005, 1.418, 6.015], [-4.01, 0.0, 6.015], [-6.015, 1.418, 6.015], [-0.012, 4.175, 7.939], [-4.012, 4.28, 8.062], [-2.042, 2.823, 8.032], [-5.993, 2.8, 8.044], [-7.948, 5.579, 9.859], [-3.995, 5.762, 10.061], [-1.976, 1.508, 10.102], [-6.002, 1.499, 10.09], [-7.754, 1.479, 12.102], [-2.388, 3.107, 12.084], [-0.113, 4.342, 12.164], [-4.338, 4.659, 12.184], [-3.287, 0.803, 14.127], [-6.108, 4.539, 14.185], [-0.717, 5.731, 14.31], [-6.07, 1.719, 14.356], [-3.389, 3.594, 14.382], [-0.792, 2.841, 14.469], [-4.785, 5.58, 16.439], [-2.102, 1.768, 16.527], [-7.39, 3.654, 16.547], [-2.108, 4.649, 16.562], [-4.726, 2.735, 16.585], [-7.462, 0.798, 16.621], [-3.417, 3.669, 18.802], [-0.763, 5.563, 18.819], [-6.093, 1.79, 18.807], [-3.431, 0.838, 18.791], [-0.763, 2.738, 18.808], [-6.086, 4.626, 18.803], [-2.107, 1.794, 21.078], [-7.46, 3.696, 21.034], [-4.748, 5.586, 21.013], [-2.116, 4.648, 21.081], [-7.456, 0.869, 21.049], [-4.762, 2.74, 21.053]]}}], "notes_on_the_results": {"notes": ["in cell 1 the two interfaces together are rich in the semiconductor's anions, as the search could choose among a face's endings and add atoms; a real contact with fewer to draw on could have another barrier", "at electron barriers under 0.23 eV the Fermi level is inside r²SCAN's own conduction band, whose electrons may hold the barrier up", "in 1 of its 4 cells the two crystals have mixed, so the interface isn't abrupt: the barrier there is that of the mixed layer found, and not of the contact's own crystal and face, and the interface energy includes the heat of that reaction, as far as this thin cell and short search let it go", "the search could add or remove atoms at the chemical potentials given, as if from a reservoir, and the interface energy includes what that gained; had the two crystals been their only source, with pure elements left over, the same cells would give 1.43 J/m², or less if those elements reacted in turn", "the calculated gap is 0.2 to 0.4 eV narrower than the measured one"]}, "run_times": ["structure search with the learned potential PET-MAD, 5 runs (89 to 190 atoms): 400 to 1,133 s each on 16 vCPUs (AMD EPYC, Intel Xeon).", "r²SCAN relaxation in our DFT code, 3 runs (89 to 174 atoms): 62 to 419 s each on 16 vCPUs (AMD EPYC, Intel Xeon).", "r²SCAN single point in our DFT code (165 atoms): 214 s on 60 vCPUs (AMD EPYC).", "r²SCAN single point in our DFT code, 2 runs (174 to 190 atoms): 253 to 259 s each on 60 vCPUs (AMD EPYC).", "r²SCAN relaxation in our DFT code (190 atoms): 267 s on 60 vCPUs (Intel Xeon).", "r²SCAN single point in our DFT code (89 atoms): 177 s on 16 vCPUs (AMD EPYC)."]}